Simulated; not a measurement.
{"series": "Ni through openings in monolayer GaSe", "what_changes": "the opening", "about": "These values are gathered from the members' own records, and the series may have further members that aren't given here. A pair of members is compared in the methods that have both. The methods disagree on it if two put it in opposite orders, each by more than any stated margin, and it's otherwise too close to tell if one is within that margin. Signs are counted likewise. A percentage is null where the mean size is within the margin. Agreement between methods doesn't show that they're right.", "quantities": [{"quantity": "the barrier for one neutral atom to pass through, from where it lands on the upper face (0 where it falls into the opening; a low one can hide a deep trap, as it leaves out the energy to get away), in eV", "methods_and_checks": ["Plane-wave PAW DFT in our DFT code, on a neutral, free-standing sheet. r²SCAN+rVV10 (in TaS₂ and NbS₂, rev-vdW-DF2) relaxed the minima and paths, which the learned potential PET-MAD-S 1.6 proposed, and the other functionals are single points at its structures. The barriers are unchecked, as we found no measured one for a metal's passage through a known opening. Against related measurements, mostly on supported sheets or bulk crystals, r²SCAN+rVV10 missed two of our marks. Taking a top under the free atom's energy plus 0.3 eV as passable, it gave 4 of 5 reported outcomes (3 of them inferred with DFT's help), but not the only one that was blocked, Au at bilayer silica. For K on graphene it gave a binding 46% (0.46 eV) stronger, and a height just over 7% lower, than those on graphite, against marks of 25% and 7%. It met our marks on 6 bond lengths in graphene's holes (1.2% off on average; 4 are EXAFS fits of N-doped carbon powders) and on adatoms' sites and magnetism (5 of 6 right, but not Co's site). The search can miss a lower path or minimum. A second one, with other random starts and twice the effort, moved 5 of 58 random cases' barriers by over 0.1 eV: one down by 0.4 eV (53%), and four up by 8 to 14%. Another learned potential led DFT to a barrier over 0.1 eV lower in 2 of 27 (by 4 to 5%), and to such a deeper minimum in 1 of 28 (by 7% of its binding). Cells about twice as large moved 10 barriers by 0.05 eV on average (1.5% of their mean, but 45% of the smallest), and their binding energies by up to 7%, though the cases that depend most on the k-mesh weren't among them. In 4 cases VASP, on the same structures, differed by up to 0.02 eV in the barrier (at most 8%) and up to 0.13 eV in the binding energy (29% of that one)."], "members": [{"member": "no defect", "note": "A trap lies on the path, out of which the atom has to climb about 1.5 eV in r²SCAN+rVV10, more than the barrier from above.", "r²SCAN+rVV10": 0.66, "HSE06+rVV10": 0.64, "rev-vdW-DF2": 0.59, "RPBE": 0.61}, {"member": "one Se vacancy in the upper face", "note": "A trap lies on the path, out of which the atom has to climb about 2.5 eV in r²SCAN+rVV10, more than the barrier from above. On the way from below the atom meets a trap, out of which it has to climb about 1.9 eV in r²SCAN+rVV10, more than the barrier from that side.", "r²SCAN+rVV10": 1.45, "HSE06+rVV10": 1.36, "rev-vdW-DF2": 1.26, "RPBE": 1.3}], "agreement": {"margin": 0.1, "all methods": {"on_each_member's_sign": {"agree": 2, "disagree": 0}, "on_each_pair's_order": {"agree": 1, "disagree": 0}}, "HSE06+rVV10 against r²SCAN+rVV10": {"on_each_member's_sign": {"agree": 2, "disagree": 0}, "on_each_pair's_order": {"agree": 1, "disagree": 0}, "mean_difference": -0.055, "mean_absolute_difference_as_percent_of_the_mean_size": 5.2, "mean_absolute_difference_in_changes_between_members_as_percent_of_their_mean_size": 8.9}, "rev-vdW-DF2 against r²SCAN+rVV10": {"on_each_member's_sign": {"agree": 2, "disagree": 0}, "on_each_pair's_order": {"agree": 1, "disagree": 0}, "mean_difference": -0.13, "mean_absolute_difference_as_percent_of_the_mean_size": 12.3, "mean_absolute_difference_in_changes_between_members_as_percent_of_their_mean_size": 15.2}, "RPBE against r²SCAN+rVV10": {"on_each_member's_sign": {"agree": 2, "disagree": 0}, "on_each_pair's_order": {"agree": 1, "disagree": 0}, "mean_difference": -0.1, "mean_absolute_difference_as_percent_of_the_mean_size": 9.5, "mean_absolute_difference_in_changes_between_members_as_percent_of_their_mean_size": 12.7}}}, {"quantity": "the atom's binding energy in the deepest minimum that was found at the opening with the sheet's atoms in their places, from the free atom (positive where it binds), in eV", "methods_and_checks": ["Plane-wave PAW DFT in our DFT code, on a neutral, free-standing sheet. r²SCAN+rVV10 (in TaS₂ and NbS₂, rev-vdW-DF2) relaxed the minima and paths, which the learned potential PET-MAD-S 1.6 proposed, and the other functionals are single points at its structures. The barriers are unchecked, as we found no measured one for a metal's passage through a known opening. Against related measurements, mostly on supported sheets or bulk crystals, r²SCAN+rVV10 missed two of our marks. Taking a top under the free atom's energy plus 0.3 eV as passable, it gave 4 of 5 reported outcomes (3 of them inferred with DFT's help), but not the only one that was blocked, Au at bilayer silica. For K on graphene it gave a binding 46% (0.46 eV) stronger, and a height just over 7% lower, than those on graphite, against marks of 25% and 7%. It met our marks on 6 bond lengths in graphene's holes (1.2% off on average; 4 are EXAFS fits of N-doped carbon powders) and on adatoms' sites and magnetism (5 of 6 right, but not Co's site). The search can miss a lower path or minimum. A second one, with other random starts and twice the effort, moved 5 of 58 random cases' barriers by over 0.1 eV: one down by 0.4 eV (53%), and four up by 8 to 14%. Another learned potential led DFT to a barrier over 0.1 eV lower in 2 of 27 (by 4 to 5%), and to such a deeper minimum in 1 of 28 (by 7% of its binding). Cells about twice as large moved 10 barriers by 0.05 eV on average (1.5% of their mean, but 45% of the smallest), and their binding energies by up to 7%, though the cases that depend most on the k-mesh weren't among them. In 4 cases VASP, on the same structures, differed by up to 0.02 eV in the barrier (at most 8%) and up to 0.13 eV in the binding energy (29% of that one)."], "members": [{"member": "no defect", "r²SCAN+rVV10": 3.93, "HSE06+rVV10": 3.13, "rev-vdW-DF2": 4.03, "RPBE": 3.25}, {"member": "one Se vacancy in the upper face", "r²SCAN+rVV10": 5.43, "HSE06+rVV10": 4.51, "rev-vdW-DF2": 5.39, "RPBE": 4.69}], "agreement": {"margin": 0.1, "all methods": {"on_each_member's_sign": {"agree": 2, "disagree": 0}, "on_each_pair's_order": {"agree": 1, "disagree": 0}}, "HSE06+rVV10 against r²SCAN+rVV10": {"on_each_member's_sign": {"agree": 2, "disagree": 0}, "on_each_pair's_order": {"agree": 1, "disagree": 0}, "mean_difference": -0.86, "mean_absolute_difference_as_percent_of_the_mean_size": 18.4, "mean_absolute_difference_in_changes_between_members_as_percent_of_their_mean_size": 8.0}, "rev-vdW-DF2 against r²SCAN+rVV10": {"on_each_member's_sign": {"agree": 2, "disagree": 0}, "on_each_pair's_order": {"agree": 1, "disagree": 0}, "mean_difference": 0.03, "mean_absolute_difference_as_percent_of_the_mean_size": 1.5, "mean_absolute_difference_in_changes_between_members_as_percent_of_their_mean_size": 9.3}, "RPBE against r²SCAN+rVV10": {"on_each_member's_sign": {"agree": 2, "disagree": 0}, "on_each_pair's_order": {"agree": 1, "disagree": 0}, "mean_difference": -0.71, "mean_absolute_difference_as_percent_of_the_mean_size": 15.2, "mean_absolute_difference_in_changes_between_members_as_percent_of_their_mean_size": 4.0}}}]}